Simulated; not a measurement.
{"formula": "LiHfSbS4", "space_group": "Imma", "property": "effective masses", "method": {"name": "r²SCAN without spin–orbit coupling or phonons, as the bare bands' conductivity masses, averaged over each edge's carriers at 300 K", "program": "The DFT code and BoltzTraP2 26.3.1", "known_error": "In our tests against HSE06 with spin–orbit coupling, r²SCAN's mean masses were 8% off for the electrons of 12 semiconductors and 13% off for the holes of nine, which were mostly too light."}, "notes": ["A carrier's mass is the harmonic mean over directions.", "The distance to the next band is the least at one k-point, among the states within 0.1 eV of the edge.", "Coordinates of k are in the reciprocal axes of the conventional cell."], "caution": "The crystal's structure or ground state is in some doubt; see the notes after the results.", "values": {"electron_mass_mₑ": 0.67, "electron_masses_by_direction_mₑ": {"along a": 0.29, "along b": 1.0, "along c": 26}, "electron_density_of_states_mass_mₑ": 1.6, "effective_density_of_conduction_states_at_300_K_per_cm3": 4.9e+19, "conduction_bottom_at": "Γ", "distance_to_the_next_conduction_band_eV": 0.55, "hole_mass_mₑ": 0.39, "hole_masses_by_direction_mₑ": {"along c": 0.25, "along a": 0.47, "along b": 0.64}, "hole_density_of_states_mass_mₑ": 0.45, "effective_density_of_valence_states_at_300_K_per_cm3": 7.5e+18, "valence_top_at": "zone-boundary point k = (0, 0, 1)", "distance_to_the_next_valence_band_eV": 0.11}, "structure": {"cell": {"a": 7.47, "b": 7.731, "c": 11.082}, "sites": [["Li", "4e", 0, 0.25, 0.6257], ["Hf", "4c", 0.25, 0.25, 0.25], ["Sb", "4a", 0, 0, 0], ["S", "8h", 0, 0.0215, 0.2447], ["S", "8i", 0.2468, 0.25, 0.4785]], "relaxed_in": "r²SCAN", "starting_structure": "a calculated one from the Alexandria database"}, "ground_state": {"method": "r²SCAN", "program": "dft", "energy_above_hull_meV_per_atom": 13, "magnetic_order": "none"}, "notes_on_the_results": {"notes": ["The remaining notes are on the crystal's structure and ground state.", "Without spin–orbit coupling, a narrow gap in r²SCAN of a compound of Sb, Te, Hg or Tl can be too wide as well as too narrow."]}, "run_times": {"this_property": ["r²SCAN single point with band energies (14 atoms, 3×3×3 k-mesh, bands at 38 k-points): 27 s on 4 vCPUs (Intel Xeon).", "r²SCAN single point with band energies, 5 runs (14 atoms, 3×3×3 k-mesh): from 10 s (bands at 197 k-points) to 22 s (bands at 320 k-points) on 16 vCPUs (Intel Xeon), summing to 76 s.", "BoltzTraP2, band interpolation and Boltzmann transport (14 atoms, 3 bands, 712 irreducible k-points): 27 s on 4 vCPUs (AMD EPYC).", "Together these used 24 vCPU-minutes."]}}